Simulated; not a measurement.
{"formula": "Cs3RbW2S8", "space_group": "P-3m1", "property": "spin–orbit splittings at the band edges", "method": {"name": "r²SCAN with spin–orbit coupling", "program": "dft", "known_error": "In our tests on 11 semiconductors with no atom heavier than tellurium, r²SCAN's split-off energies were typically 5% under the measured ones (in Carrier and Wei, arXiv:cond-mat/0403409), while its gaps are usually too narrow, and its spin splittings have had only one test against measurement (Sakano et al., arXiv:1205.3005)."}, "notes": ["The bands, and so the gap, were made self-consistent with spin–orbit coupling, with no atom moved.", "The crystal has an inversion, which with time reversal keeps every level twofold, so no band's spins are split.", "The remaining notes are on the crystal's structure and ground state.", "The gap in r²SCAN+rVV10 is typically 20 to 30% too narrow, by our tests."], "values": {"r²SCAN_gap_without_the_coupling_eV": 2.46, "r²SCAN_gap_with_the_coupling_eV": 2.42, "valence_top_at": "Γ", "conduction_bottom_at": "M", "valence_spin_splitting_meV": 0, "valence_spin_splitting_coefficient_α_eV_Å": 0, "conduction_spin_splitting_meV": 0, "conduction_spin_splitting_coefficient_α_eV_Å": 0}, "structure": {"cell": {"a": 7.425, "c": 10.076}, "sites": [["Cs", "1a", 0, 0, 0], ["Cs", "2d", "1/3", "2/3", 0.352], ["Rb", "1b", 0, 0, 0.5], ["W", "2d", "1/3", "2/3", 0.7938], ["S", "2d", "1/3", "2/3", 1.0086], ["S", "6i", 0.1732, 0.8268, 0.7179]], "relaxed_in": "r²SCAN+rVV10", "starting_structure": "a calculated one from the Alexandria database"}, "ground_state": {"method": "r²SCAN+rVV10", "program": "dft", "energy_above_hull_meV_per_atom": 64, "magnetic_order": "none"}, "notes_on_the_results": {"notes": ["Without the coupling, neither edge is a threefold level that lies clear of the other bands, so no split-off energy is given."]}, "run_times": {"this_property": ["r²SCAN single point, 2 runs (14 atoms): 15 s (18 k-points) and 23 s (100 k-points) on 4 vCPUs (Intel Xeon).", "r²SCAN single point with band energies, 2 runs (14 atoms, 18 k-points): 17 s (bands at 23 k-points) and 21 s (bands at 26 k-points) on 4 vCPUs (Intel Xeon).", "r²SCAN+SOC single point with band energies (14 atoms, 18 k-points, with a search for the band edges over many further k-points): 12 s on 16 vCPUs (Intel Xeon).", "Together these used 8.3 vCPU-minutes."]}}